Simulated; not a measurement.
{"formula": "V4O7", "space_group": "P-1", "property": "relaxed structure and ground state", "method": {"name": "B3LYP", "program": "dft", "in_general": "The crystal is relaxed with density functional theory in a plane-wave PAW code, using B3LYP, a hybrid functional that was fitted to molecules, with a fifth of exact exchange, with spin. DFT starts from a learned potential's guess (PET-MAD or PET-OMat) where that lies near the starting structure, and from the starting structure too where the guess goes far. A few collinear magnetic orders are tried wherever a moment survives, and the relaxation keeps the starting symmetry unless such an order lowers it. All this is at 0 K, for perfectly ordered crystals, without zero-point energy, spin–orbit coupling, a Hubbard U or long-range dispersion forces. Here r²SCAN relaxes each crystal first and searches its magnetic orders. B3LYP then relaxes it again on a coarser k-mesh, and its energy is corrected to the usual mesh by the change that r²SCAN shows between the two. In HSE06, where we tested it, that leaves an error of about 2 meV per atom in an insulator, and up to 20 in a metal. Where both functionals give a crystal no moments and a gap of over 0.15 eV, and r²SCAN shows that the coarser mesh displaces its structure, that is corrected in the same way."}, "structure": {"cell": {"a": 5.569, "b": 6.894, "c": 7.02, "alpha": 63.45, "beta": 71.38, "gamma": 76.33}, "sites": [["V", "2i", 0.1886, 0.0985, 0.2564], ["V", "2i", 0.1888, 0.1039, 0.7537], ["V", "2i", 0.271, 0.6346, 0.5926], ["V", "2i", 0.2821, 0.6267, 0.0874], ["O", "2i", 0.0301, 0.1683, 0.0148], ["O", "2i", 0.0895, 0.4073, 0.2477], ["O", "2i", 0.1637, 0.7719, 0.3025], ["O", "2i", 0.1997, 0.9459, 0.5725], ["O", "2i", 0.357, 0.3265, 0.5952], ["O", "2i", 0.4041, 0.526, 0.8477], ["O", "2i", 0.4515, 0.8886, 0.8718]], "relaxed_in": "B3LYP", "starting_structure": "a measured one from the Crystallography Open Database", "before_relaxation": {"space_group": "P-1", "cell": {"a": 5.514, "b": 6.797, "c": 7.004, "alpha": 63.97, "beta": 70.7, "gamma": 75.46}, "sites": [["V", "2i", 0.1816, 0.0997, 0.2593], ["V", "2i", 0.1856, 0.104, 0.7573], ["V", "2i", 0.2655, 0.6385, 0.5852], ["V", "2i", 0.296, 0.6242, 0.0789], ["O", "2i", 0.0247, 0.1714, 0.0194], ["O", "2i", 0.092, 0.4056, 0.254], ["O", "2i", 0.1695, 0.7746, 0.2974], ["O", "2i", 0.2045, 0.95, 0.5675], ["O", "2i", 0.3571, 0.328, 0.5918], ["O", "2i", 0.3945, 0.5276, 0.8405], ["O", "2i", 0.4582, 0.8896, 0.8714]]}}, "values": {"volume_Å3_per_atom": 10.32, "density_g_per_cm3": 4.62, "band_gap_eV": 2.3, "least_direct_gap_eV": 2.32, "magnetic_order": "antiferromagnetic", "net_spin_moment_μB_per_formula_unit": 0.0, "largest_atomic_spin_moment_μB": 1.47}, "measured": ["Measured at an unlisted temperature: a = 5.514 Å, b = 6.797 Å, c = 7.004 Å, α = 63.97°, β = 70.70° and γ = 75.46° (Marezio et al., Journal of Solid State Chemistry 6, 419, 1973; COD 1528718). The relaxed volume is 2.8% larger. In the measured cell, the relaxed fractional coordinates put every atom within 0.09 Å of its measured place."], "notes_on_the_results": {"notes": ["Relaxed V₄O₇: space group P-1, 22 atoms in the primitive cell, 10.32 Å³ per atom, 4.62 g/cm³", "Neighbours: V1 and V3 have 6 O at 1.92 to 2.16 Å [VO₆ octahedron, uneven bonds, angles 76 to 107°]. V2 and V4 have 6 O at 1.72 to 2.18 Å [VO₆ octahedron, uneven bonds, angles 75 to 110°]. O1 and O3 have 4 V at 1.96 to 2.18 Å. O2, O6 and O7 have 3 V at 1.78 to 2.05 Å. O4 has 4 V at 1.99 to 2.13 Å. O5 has 3 V (1 at 1.72, 1 at 2.06 and 1 at 2.07 Å). The shortest V–V distance is 2.82 Å.", "Formation energy: −2.806 eV per atom, from bcc V (space group Im-3m) and O₂ molecules.", "Magnetism: antiferromagnetic, with no net moment. Spins are parallel out to 2.82 Å, and opposed in all of the V4–V4 pairs at 2.91 Å and in all of the V1–V3 pairs at 2.97 Å. The moments within atomic spheres, whose radii are about 0.4 of each atom's shortest bond and so grow with it, are V1 ±1.47, V2 ±0.78, V3 ±1.46, V4 ±0.78, O2 ±0.04, O5 ±0.06 μB. r²SCAN's lowest order has no gap, so the orders were also searched in r²SCAN with a U, and its best with opposed spins was then relaxed in B3LYP, as were parallel spins. In B3LYP it lies 2.5 meV per V below them. In r²SCAN itself, the best order with opposed spins lies 28 meV per V above parallel spins.", "r²SCAN had relaxed the crystal to 10.01 Å³ per atom.", "The first relaxation, in r²SCAN, ended with no gap, so B3LYP was also started from the starting structure. That start ended 17 meV per atom lower. The second one's result is given.", "Band gap (B3LYP): 2.30 eV, indirect. The least direct gap is 2.32 eV. That is in the zone of the magnetic cell, which is twice as large as the crystal's primitive cell and folds its bands. On this structure r²SCAN's gap is 0.29 eV, and its least direct gap is 0.30 eV."]}, "run_times": {"this_calculation": ["The learned potential PET-OMat, first guess at the structure, which DFT may not use (22 atoms): 8 s on 4 vCPUs (Intel Xeon).", "r²SCAN single point, 113 runs: from 5 s (22 atoms, 96 k-points, light settings) to 7.0 min (44 atoms, 216 k-points, spin-polarised) on 16 vCPUs, summing to 1.8 h.", "r²SCAN single point (22 atoms, 24 k-points, spin-polarised): 54 s on 4 vCPUs (Intel Xeon).", "r²SCAN relaxation, 7 runs (spin-polarised): from 7.0 min (22 atoms, 175 k-points, 10 steps) to 29 min (44 atoms, 105 k-points, 13 steps) on 16 vCPUs, summing to 1.8 h.", "r²SCAN+U single point, 122 runs: from 6 s (22 atoms, 36 k-points, spin-polarised, light settings) to 7.7 min (44 atoms, 32 k-points, spin-polarised, light settings) on 16 vCPUs, summing to 2.0 h.", "r²SCAN+U single point (22 atoms, 36 k-points, light settings): 49 s on 4 vCPUs (Intel Xeon).", "r²SCAN+U search for the lowest filling of the orbitals, 4 runs (spin-polarised, light settings): from 15 s to 4.2 min (both of those: 22 atoms, 12 k-points) on 4 vCPUs, summing to 7.4 min.", "B3LYP single point, 5 runs (spin-polarised): from 3.9 min (22 atoms, 24 k-points) to 22 min (44 atoms, 18 k-points) on 16 vCPUs, summing to 68 min.", "B3LYP single point, 6 runs (44 atoms, spin-polarised): from 8.4 min to 17 min (both of those: 16 k-points) on 32 vCPUs, summing to 72 min.", "PBEsol+U single point, 13 runs (spin-polarised): from 11 s (22 atoms, 12 k-points) to 77 s (44 atoms, 6 k-points) on 4 vCPUs, summing to 6.6 min.", "PBEsol+U search for the lowest filling of the orbitals, 5 runs (spin-polarised, light settings): from 57 s (22 atoms, 12 k-points) to 16 min (44 atoms, 6 k-points) on 4 vCPUs (AMD EPYC), summing to 27 min.", "B3LYP relaxation, 3 runs (44 atoms, spin-polarised): from 63 min (12 k-points, 9 steps) to 80 min (16 k-points, 9 steps) on 32 vCPUs, summing to 3.5 h.", "B3LYP relaxation, 2 runs (22 atoms, spin-polarised): 28 min (24 k-points, 9 steps) and 78 min (32 k-points, 10 steps) on 16 vCPUs (AMD EPYC).", "r²SCAN single point with band energies, 2 runs (44 atoms, 216 k-points, spin-polarised): 5.0 min (bands at 61 k-points) and 7.8 min (bands at 172 k-points) on 16 vCPUs (AMD EPYC).", "B3LYP single point with band energies (44 atoms, 18 k-points, bands at 6 k-points, spin-polarised): 14 min on 32 vCPUs (AMD EPYC).", "Together these used 298 vCPU-hours."]}}